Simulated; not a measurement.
{"formula": "SrPtAs", "space_group": "I4_1md", "property": "orbital make-up of the electronic states", "method": {"name": "r²SCAN, with Löwdin's projections of the states", "program": "our DFT code", "known_error": "In our tests on 61 crystals, our DFT code and VASP agreed within 0.05 eV on a centre and 1 point on a share nine times in ten, but another choice of orbitals often changes a share by 10 to 60% of itself, and typically moves a centre by 0.1 eV, or by 0.3 for an early metal's d and 0.7 for a metal's p."}, "notes": ["Our DFT code projects the states on free atoms' orbitals, made orthogonal by Löwdin's method, and our own script averages over energy, so counts and shares are approximate.", "A shell's centre is the mean energy of the middle 80% of its filled states, over all its element's atoms, and its marks are the means around their 10% and 90% points. Its count includes its share of the bonds, so a formally empty shell has one too.", "Energies are from the Fermi level, and states are counted down to −12 eV, or −17 for As 4s and As 4p. A shell may have gaps between its marks, so its centre is a mean and needn't be a level. Weight in a distant band can pull a mark far out, and the centre too.", "Densities of states are of both spins, and are converged to about 5%, except beside narrow peaks and in dips. Those at the Fermi level are averaged over about 0.1 eV, so beside a steep edge they take in its tail.", "The rest of the states lies in shells that aren't named, such as most elements' outer s, or in no orbital, as between the atoms. Most metals' empty p shells aren't projected on, so their neighbours' counts and shares take in part of that weight.", "The empty d shell of Sr is projected on for the shares, and not for the counts.", "The d shell of Sr is wide enough to take in part of the neighbours' states, so its weight at the Fermi level can be too high.", "These states are calculated without spin–orbit coupling, which would split Pt 5d."], "values": {"filled_shells": {"Pt 5d": {"electrons_per_atom": 9.2, "centre_eV": -3.18, "lower_mark_eV": -4.9, "upper_mark_eV": -1.5}, "As 4s": {"electrons_per_atom": 1.7, "centre_eV": -11.32, "lower_mark_eV": -11.8, "upper_mark_eV": -6.3}, "As 4p": {"electrons_per_atom": 4.1, "centre_eV": -3.24, "lower_mark_eV": -5.6, "upper_mark_eV": -0.6}}, "states_at_the_fermi_level_per_eV_per_atom": 0.36, "mean_states_per_eV_per_atom_in_ranges_from_the_fermi_level": {"−1.5 to 0 eV": 0.57, "−0.3 to 0 eV": 0.44, "0 to 0.3 eV": 0.33, "0 to 1.5 eV": 0.31}, "shares_at_the_fermi_level_percent": {"As 4p": 42, "Pt 5d": 30, "Sr 4d": 17, "As 4s": 2, "the rest": 8}, "states_at_the_fermi_level_per_eV_per_atom_of_its_element": {"Sr 4d": 0.19, "Pt 5d": 0.33, "As 4s": 0.021, "As 4p": 0.46}}, "structure": {"cell": {"a": 4.316, "c": 14.939}, "sites": [["Sr", "4a", 0, 0, 0], ["Pt", "4a", 0, 0, 0.4157], ["As", "4a", 0, 0, 0.5818]], "relaxed_in": "r²SCAN", "starting_structure": "a calculated one from the Alexandria database"}, "ground_state": {"method": "r²SCAN", "program": "our DFT code", "energy_above_hull_meV_per_atom": 0, "magnetic_order": "none"}, "notes_on_the_results": {"notes": ["Within 1.5 eV of the Fermi level the density of states, per eV and atom and averaged over about 0.1 eV, is highest (0.79) at −1.15 eV. It stays above half of that from −1.93 to −0.08 eV, which reaches beyond those 1.5 eV. Within 1.5 eV of the Fermi level it is lowest (0.25) at +1.30 eV."]}, "run_times": {"this_property": ["Our DFT code, r²SCAN single point with density of states, 2 runs (6 atoms, 9×9×9 k-mesh, 16×16×16 k-mesh for the density of states): 25 to 28 s each on 16 vCPUs (AMD EPYC).", "Of these, the runs added for the analysis of the shells (methods run: r²SCAN) used 6.7 vCPU-minutes.", "Of these, the runs added for the analysis of the Fermi level (methods run: r²SCAN) used 7.5 vCPU-minutes.", "A calculation may also rest on runs that weren't added for it."]}}